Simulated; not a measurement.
{"formula": "CuGa6Sb7Te8Cl24", "space_group": "P-1", "property": "spin–orbit splittings at the band edges", "method": {"name": "r²SCAN with spin–orbit coupling", "program": "dft", "known_error": "In our tests on 11 semiconductors with no atom heavier than tellurium, r²SCAN's split-off energies were typically 5% under the measured ones (in Carrier and Wei, arXiv:cond-mat/0403409), while its gaps are usually too narrow, and its spin splittings have had only one test against measurement (Sakano et al., arXiv:1205.3005)."}, "notes": ["The bands, and so the gap, were made self-consistent with spin–orbit coupling, with no atom moved.", "The crystal has an inversion, which with time reversal keeps every level twofold, so no band's spins are split.", "Coordinates of k are in the reciprocal axes of the conventional cell.", "The remaining notes are on the crystal's structure and ground state.", "r²SCAN+rVV10 puts Cu's and Ag's filled d levels too high, so such a compound's gap is typically 1 to 2 eV too narrow, and can close.", "With spin–orbit coupling a gap in r²SCAN+rVV10 is usually too narrow, so it needn't be nearer the real one than the gap without."], "caution": "The crystal's structure or ground state is in some doubt; see the notes after the results.", "structure": {"cell": {"a": 11.68, "b": 11.967, "c": 12.315, "alpha": 112.16, "beta": 111.46, "gamma": 100.39}, "sites": [["Cu", "1a", 0, 0, 0], ["Ga", "2i", 0.0235, 0.7119, 0.798], ["Ga", "2i", 0.0807, 0.7833, 0.3932], ["Ga", "2i", 0.3762, 0.1659, 0.2416], ["Sb", "1e", 0.5, 0.5, 0], ["Sb", "2i", 0.2914, 0.1942, 0.6329], ["Sb", "2i", 0.352, 0.7761, 0.0945], ["Sb", "2i", 0.3564, 0.5377, 0.2573], ["Te", "2i", 0.2387, 0.5013, 0.9903], ["Te", "2i", 0.3922, 0.209, 0.8902], ["Te", "2i", 0.3925, 0.4688, 0.7223], ["Te", "2i", 0.4639, 0.8162, 0.3667], ["Cl", "2i", 0.0224, 0.1058, 0.6825], ["Cl", "2i", 0.0301, 0.7047, 0.9746], ["Cl", "2i", 0.0402, 0.325, 0.5562], ["Cl", "2i", 0.0515, 0.9184, 0.8433], ["Cl", "2i", 0.1197, 0.6537, 0.2412], ["Cl", "2i", 0.1593, 0.4199, 0.3799], ["Cl", "2i", 0.2019, 0.6889, 0.7877], ["Cl", "2i", 0.2432, 0.2273, 0.1161], ["Cl", "2i", 0.2748, 0.9104, 0.5696], ["Cl", "2i", 0.2656, 0.0333, 0.2814], ["Cl", "2i", 0.4836, 0.6554, 0.5734], ["Cl", "2i", 0.4754, 0.0737, 0.1365]], "relaxed_in": "r²SCAN+rVV10", "starting_structure": "a calculated one from the Materials Project"}, "values": {"r²SCAN_gap_without_the_coupling_eV": 1.28, "r²SCAN_gap_with_the_coupling_eV": 1.02, "valence_top_at": "near k = (0.5, 0.42, −0.58)", "conduction_bottom_at": "zone-boundary point k = (0.5, 0, −0.5)", "valence_spin_splitting_meV": 0, "valence_spin_splitting_coefficient_α_eV_Å": 0, "conduction_spin_splitting_meV": 0, "conduction_spin_splitting_coefficient_α_eV_Å": 0}, "ground_state": {"method": "r²SCAN+rVV10", "program": "dft", "energy_above_hull_meV_per_atom": 0, "magnetic_order": "none"}, "notes_on_the_results": {"notes": ["Without the coupling, neither edge is a threefold level that lies clear of the other bands, so no split-off energy is given.", "The remaining notes are on the crystal's structure and ground state.", "The ground state's band edges weren't searched for again with spin–orbit coupling, so its gap with that may be too wide."]}, "run_times": {"this_property": ["r²SCAN single point, 2 runs (46 atoms): 26 s (8 k-points) and 48 s (36 k-points) on 16 vCPUs (Intel Xeon).", "r²SCAN single point with band energies, 3 runs (46 atoms, 8 k-points): from 17 s (bands at 15 k-points) to 2.0 min (bands at 54 k-points) on 16 vCPUs, summing to 3.6 min.", "r²SCAN+SOC single point with band energies (46 atoms, 8 k-points, with a search for the band edges over many further k-points): 3.6 min on 16 vCPUs (Intel Xeon).", "Together these used 2.3 vCPU-hours."]}}